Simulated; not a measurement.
{"formula": "RhTaO4", "space_group": "I4_1md", "property": "phonon spectrum", "method": {"name": "harmonic phonons by finite displacements in r²SCAN", "program": "The DFT code for the forces and phonopy 4.13 for the interpolation, with our own scripts for the force constants and sums", "known_error": "In our tests of r²SCAN on insulators without moments, the highest optical frequency at Γ, without any longitudinal shift, was typically 1.3% from the measured one (91 crystals) and the entropy at 298 K 1.2% (62), with nine in ten within about 6 and 4%, but one soft polar mode was 30% too low."}, "notes": ["The force constants are from frozen waves at 4 distinct wavevectors, on a superlattice that is at least 11 Å across.", "The LO–TO splitting is from Born charges and ε∞ found by perturbation theory with r²SCAN.", "The sums over the modes are given whether or not the crystal survives to each temperature, and leave out anharmonicity and thermal expansion.", "An instability between the calculated wavevectors could be missed, as could a weak one to a uniform strain.", "The Debye temperature is that of a Debye spectrum with the same mean frequency, and can lie far from the usual one, which rests on the sound waves.", "The dispersion's lines are in the reciprocal axes of the conventional cell, and run from Γ up to the wave that doubles the primitive cell. A point with * is interpolated, which is least sure for the lowest branches, and can make a real mode imaginary. At ζ = 0 the longitudinal modes have their shift for that direction.", "Wavevectors q are in the reciprocal axes of the conventional cell.", "The values leave out spin–orbit coupling.", "The remaining notes are on the crystal's structure and ground state.", "In our tests on compounds of Rh, Ir, Pd, Pt or Au with oxygen or a halogen, the gap in r²SCAN was typically 30 to 50% narrower than HSE06's, which may itself be too wide."], "caution": "The crystal's structure or ground state is in some doubt; see the notes after the results.", "structure": {"cell": {"a": 6.681, "c": 6.031}, "sites": [["Rh", "4a", 0, 0, 0], ["Ta", "4a", 0, 0, 0.4871], ["O", "8b", 0, 0.1972, 0.7416], ["O", "8b", 0, 0.2016, 0.2599]], "relaxed_in": "r²SCAN", "starting_structure": "a calculated one from the Materials Project"}, "values": {"has_imaginary_modes": false, "highest_frequency_cm-1": 839, "optical_frequencies_at_gamma_cm-1": [118, 118, 123, 144, 169, 169, 226, 233, 250, 250, 283, 283, 290, 295, 344, 344, 391, 456, 475, 475, 478, 515, 515, 537, 557, 557, 572, 639, 702, 702, 711, 808, 837], "frequencies_at_zone_boundary_cm-1": {"q = (0, 0, 1)": [67, 67, 114, 114, 159, 159, 189, 189, 229, 229, 230, 230, 269, 269, 294, 294, 320, 320, 369, 369, 467, 467, 481, 481, 506, 506, 556, 556, 574, 574, 693, 693, 703, 703, 826, 826], "q = (1/2, 0, 1/2)": [69, 77, 127, 133, 139, 179, 193, 203, 212, 228, 231, 241, 244, 257, 289, 297, 326, 338, 354, 381, 452, 458, 484, 490, 515, 530, 548, 554, 558, 588, 638, 674, 723, 778, 796, 828], "q = (1/2, 1/2, 0)": [73, 73, 116, 116, 159, 159, 164, 164, 211, 211, 240, 240, 273, 273, 295, 295, 333, 333, 372, 372, 453, 453, 490, 490, 502, 502, 560, 560, 592, 592, 635, 635, 768, 768, 805, 805]}, "dispersion_cm-1": {"(ζ, 0, 0)": {"ζ = 0": [0, 0, 0, 118, 123, 136, 144, 169, 201, 226, 233, 250, 264, 283, 290, 295, 295, 344, 360, 391, 456, 475, 477, 478, 515, 525, 537, 557, 572, 617, 639, 702, 711, 760, 808, 837], "ζ = 1/2*": [61, 65, 99, 135, 145, 151, 172, 174, 183, 213, 234, 268, 271, 278, 294, 296, 303, 339, 362, 382, 448, 464, 473, 495, 507, 512, 543, 552, 573, 600, 639, 698, 703, 773, 812, 825], "ζ = 1": [67, 67, 114, 114, 159, 159, 189, 189, 229, 229, 230, 230, 269, 269, 294, 294, 320, 320, 369, 369, 467, 467, 481, 481, 506, 506, 556, 556, 574, 574, 693, 693, 703, 703, 826, 826]}, "(ζ, ζ, 0)": {"ζ = 0": [0, 0, 0, 118, 123, 136, 144, 169, 201, 226, 233, 250, 264, 283, 290, 295, 295, 344, 360, 391, 456, 475, 477, 478, 515, 525, 537, 557, 572, 617, 639, 702, 711, 760, 808, 837], "ζ = 1/4*": [55, 86, 104, 105, 127, 141, 154, 168, 180, 237, 243, 252, 272, 276, 283, 296, 311, 340, 363, 386, 449, 460, 485, 486, 510, 511, 546, 562, 576, 612, 637, 654, 749, 771, 797, 830], "ζ = 1/2": [73, 73, 116, 116, 159, 159, 164, 164, 211, 211, 240, 240, 273, 273, 295, 295, 333, 333, 372, 372, 453, 453, 490, 490, 502, 502, 560, 560, 592, 592, 635, 635, 768, 768, 805, 805]}, "(0, 0, ζ)": {"ζ = 0": [0, 0, 0, 118, 118, 123, 144, 169, 169, 233, 250, 250, 265, 283, 283, 290, 295, 344, 344, 391, 475, 475, 478, 515, 515, 523, 557, 557, 572, 614, 649, 702, 702, 711, 819, 837], "ζ = 1/2*": [61, 61, 127, 127, 157, 158, 201, 201, 201, 226, 241, 249, 249, 274, 274, 275, 285, 359, 359, 381, 457, 457, 490, 490, 517, 523, 547, 547, 553, 595, 660, 692, 723, 723, 815, 839], "ζ = 1": [67, 67, 114, 114, 159, 159, 189, 189, 229, 229, 230, 230, 269, 269, 294, 294, 320, 320, 369, 369, 467, 467, 481, 481, 506, 506, 556, 556, 574, 574, 693, 693, 703, 703, 826, 826]}}, "density_of_states": {"bin_width_cm-1": 50, "percent_of_modes": [0, 5, 8, 10, 9, 13, 5, 6, 0, 11, 7, 9, 3, 3, 3, 3, 5]}, "mean_frequency_cm-1": 391, "mean_frequency_by_element_cm-1": {"Rh": 251, "Ta": 164, "O": 484}, "debye_temperature_of_the_mean_frequency_K": 751, "widest_gap_cm-1": 57, "branch_groups": [{"branches": 20, "range_cm-1": [0, 391], "kinetic_energy_percent": {"O": 44, "Ta": 29, "Rh": 27}}, {"branches": 14, "range_cm-1": [448, 785], "kinetic_energy_percent": {"O": 94}}, {"branches": 2, "range_cm-1": [792, 839], "kinetic_energy_percent": {"O": 98}}], "zero_point_energy_meV_per_atom": 72.8, "vibrational_free_energy_meV_per_atom": {"50 K": 73, "100 K": 71, "200 K": 64, "298 K": 49, "600 K": -31, "1000 K": -192}, "vibrational_entropy_J_per_K_mol_atoms": {"50 K": 1.0, "100 K": 4.0, "200 K": 11.2, "298 K": 17.7, "600 K": 32.3, "1000 K": 44.3}, "isochoric_heat_capacity_J_per_K_mol_atoms": {"50 K": 2.3, "100 K": 6.9, "200 K": 14.1, "298 K": 18.3, "600 K": 22.8, "1000 K": 24.1}, "isochoric_specific_heat_at_298_K_J_per_g_K": 0.315, "mean_on_site_force_constant_N_per_m": {"Rh": 474, "Ta": 417, "O": 254}, "rms_displacement_along_one_axis_at_298_K_Å": {"Rh": 0.05, "Ta": 0.059, "O": 0.071}, "rms_displacement_along_one_axis_at_0_K_Å": {"Rh": 0.029, "Ta": 0.028, "O": 0.052}, "rms_displacement_by_axis_at_298_K_Å": {"Rh": {"c": 0.05, "perpendicular to c": 0.05}, "Ta": {"c": 0.059, "perpendicular to c": 0.059}, "O": {"c": 0.064, "perpendicular to c": 0.075}}}, "ground_state": {"method": "r²SCAN", "program": "dft", "energy_above_hull_meV_per_atom": 12, "magnetic_order": "none"}, "notes_on_the_results": {"notes": ["The optical frequencies at Γ are without the shift of the longitudinal modes, which takes none above the highest.", "The zone's boundary is listed only where a wave doubles the cell. The softest mode there has 86% of its kinetic energy on Ta and 10% on Rh, and moves the atoms mostly perpendicular to c. Ta moves furthest.", "The remaining notes are on the crystal's structure and ground state.", "The crystal lies 12 meV per atom above another structure of this formula, one from our own calculations in space group P-42_1m."]}, "run_times": {"this_property": ["r²SCAN single point (12 atoms, 6×6×6 k-mesh): 15 s on 4 vCPUs (AMD EPYC).", "r²SCAN single point, 49 runs: from 8 s (12 atoms, 6×6×6 k-mesh) to 64 s (24 atoms, 108 k-points) on 16 vCPUs, summing to 14 min.", "r²SCAN DFPT permittivity and Born charges with their ground state (12 atoms, 192 k-points, further k-points of its own for the field's response): 25 s on 4 vCPUs (Intel Xeon 6975P-C).", "phonopy, phonon spectrum and thermal properties from given force constants (12 atoms): 4 s on 4 vCPUs (AMD EPYC).", "phonopy, phonon density of states from given force constants (12 atoms): 3 s on 4 vCPUs (AMD EPYC).", "phonopy, phonon dispersion from given force constants (12 atoms): 2 s on 4 vCPUs (AMD EPYC).", "Together these used 3.9 vCPU-hours."]}}